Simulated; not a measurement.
{"formula": "Ca3Ni6Ge2", "space_group": "Im-3m", "property": "plasma frequency and Fermi velocity", "method": {"name": "r²SCAN", "program": "The DFT code and BoltzTraP2 26.3.1", "known_error": "In our tests on 28 metals, its plasma frequencies missed the measured ones by 13% in the median and were mostly too high, most of all in the magnets Fe and FeSn, at 1.7 and 2.6 times the measured."}, "notes": ["BoltzTraP2 interpolated the bands from 231 irreducible k-points. The sums over the Fermi surface are at 300 K, without spin–orbit coupling. The plasma frequency is Drude's, unscreened. All electrons are taken to have one mean free path λ, which isn't calculated. Correlations that make electrons heavier are left out.", "These are the figures of the magnetic order that is given, and can change much with that order."], "values": {"plasma_frequency_eV": 2.39, "rms_fermi_velocity_1e5_m_per_s": 2.55, "resistivity_times_mean_free_path_1e-16_ohm_m2": 24.0}, "structure": {"cell": {"a": 8.86}, "sites": [["Ca", "12e", 0.2935, 0, 0], ["Ni", "24h", 0, 0.3274, 0.3274], ["Ge", "8c", 0.25, 0.25, 0.25]], "relaxed_in": "r²SCAN", "starting_structure": "a calculated one from the Alexandria database"}, "ground_state": {"method": "r²SCAN", "program": "dft", "energy_above_hull_meV_per_atom": 44, "magnetic_order": "antiferromagnetic"}, "notes_on_the_results": {"notes": ["On their own k-mesh, these sums have 0.53 states per eV and atom at the Fermi level.", "The remaining notes are on the crystal's structure and ground state.", "Each spin is spread over several atoms or lies between them. The spin density's absolute value adds up to 0.46 μB per formula unit, and the moments within atomic spheres, without their signs, to 0.12. The state that counts as parallel spins has a net moment of 0.43 μB per formula unit. DFT often gives a metal weak moments that the real one lacks, so this one's may not be real."]}, "run_times": {"this_property": ["r²SCAN single point with band energies (44 atoms, 128 k-points, bands at 10 k-points, spin-polarised): 4.6 min on 4 vCPUs (Intel Xeon).", "r²SCAN single point with band energies, 14 runs (44 atoms, 128 k-points, spin-polarised): from 3.4 min (bands at 115 k-points) to 27 min (bands at 116 k-points) on 16 vCPUs (Intel Xeon), summing to 1.8 h.", "BoltzTraP2, band interpolation and Boltzmann transport, 4 runs (44 atoms, 30 bands): from 5 s (10 irreducible k-points) to 12 s (231 irreducible k-points) on 4 vCPUs, summing to 33 s.", "Together these used 29 vCPU-hours."]}}